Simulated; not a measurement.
{"defect": "La in place of Si", "place": "2.9 Å from the electrode's outer plane at interface 1", "stack": "amorphous SiO₂ between TiN(001) electrodes with 1.7 more O per nm²", "series": ["La in place of the oxide's cation, in a stack of amorphous SiO₂ between TiN(001) electrodes with 1.7 more O per nm², by its depth", "Impurities in place of the oxide's cation at interface 1, in a stack of amorphous SiO₂ between TiN(001) electrodes with 1.7 more O per nm², by the element", "La in place of the oxide's cation at the interface, for amorphous SiO₂ between electrodes, by the electrode"], "model": "The clean cell has 266 atoms and an area of 116 Å², with sides of 10.8 and 10.8 Å. It repeats the electrode and the oxide with no vacuum, so it's a shorted capacitor with two interfaces, whose outer planes of metal are 20.8 Å apart. The electrode is 5 atomic planes of rock-salt TiN(001). It has r²SCAN's lattice. The oxide has 2 O atoms beyond its formula for each interface. The learned potential PET-MAD melted the oxide and cooled it over 19 ps to its bulk's density, with springs that kept the electrode whole, the silica fully bonded and the layers from mixing. r²SCAN took the lowest of 2 such stacks, tried 14 local disturbances on it (none of the last round lowered it by over 0.06 eV), and relaxed its atoms and period. It is one model, and a real interface has many structures. A barrier comes from a straight line through the oxide's inner potentials, extended towards the metal, though in a glass they can bend. ", "method": "Plane-wave PAW DFT, with waves that fade out about a cutoff of 510 eV and end at 561, a shifted 2×2×1 k-mesh and 0.2 eV of Gaussian smearing, extrapolated to none. The meta-GGA r²SCAN relaxed all the atoms. The screened hybrid HSE06, the meta-GGA LAK and the GGA PBEsol are single points on its structures. Each functional's last run had a search for lower electronic states, and a free spin unless a note says otherwise. A hybrid gives the oxide the widest gap of these, and is the least suited to the metal. The learned potential PET-MAD relaxed 21 starts at this site. r²SCAN relaxed 3 of the resulting forms. Before r²SCAN's lowest form was chosen, another learned potential relaxed 64 distortions of the best so far, and r²SCAN relaxed 2 of the new forms that it gave. The lattice is the clean stack's. Every formation energy includes r²SCAN's step to a 4×4×1 mesh, which is −0.02 eV. The oxide's band edges are its bulk's in the same functional, lined up by the potential at its inner atoms. A glass's lie in the tails of its bands. The cell is neutral, so any charge on the defect comes from the electrodes, whose Fermi level sets it. Every value is for this cell's 8.6 × 10¹³ defects per cm², with no correction to a lone defect. Inside the oxide that density favours smaller charges, lowers a positive defect's levels and raises a negative one's. No value has vibrations or temperature.", "known_errors": "Against 10 measured barriers for electrons, in stacks with stoichiometric interfaces, HSE06 was 1.34 eV off on average (42% of their size), mostly too low. That failed our check, as it did no better between like cases than predicting no change. Against 8 measured barriers for electrons, in stacks with oxidised interfaces, HSE06 was 0.80 eV off on average (25% of their size), mostly too low. That failed our check, as it did no better between like cases than predicting no change. A defect's shift of the barrier had the measured sign in 9 of 9 cases in HSE06, as a median over sites, though 7 of those medians were under 0.1 eV. No formation energy or size of a shift was checked. Where this model's barriers differ from a real gate's, a defect inside the oxide can take another charge there, and its energy differs by about its charge times that. In r²SCAN, doubling the cell's area (at one k-point) lowered the formation energies of charged defects inside the oxide by 0.07 to 0.21 eV in HfO₂ (four cases, averaging 3.5% of their mean size) and by 0.4 to 0.5 eV in SiO₂ (three, 23%). It moved two in amorphous Al₂O₃ by −0.1 and +0.7 eV, the second of which had rebuilt the small cell's glass, and two at an interface by up to 0.06 eV. A harder search, from other random starts, agreed within 0.02 eV in 22 of 23 sampled cases, and lowered one O vacancy in a glass by 1.4 eV (23%). Both used only PET-MAD. Further starts from another learned potential lowered 5 of 50 cases by over 0.1 eV, by a median of 0.4 eV (19%) and up to 4.8, and the method says whether this case had those. No search annealed, so a lower form can still be missed, above all in a glass.", "notes": ["The barrier's shift is this form's, and not the defect's in general. In r²SCAN another form is 0.06 eV higher, and at this cell's density shifts it by +0.43 eV instead of −0.33."], "conventions": "A formation energy exchanges atoms with double hcp La and Si. A solid element has its r²SCAN structure and no spin, and a hybrid's energy for a metal is a doubtful zero. Edges and peaks count from the Fermi level, and the near atoms' places from the defect, with z rising through the oxide from interface 1 to 2. The barrier runs from the Fermi level to the oxide's conduction edge. The bands' shift fades towards a far electrode because the two are shorted. The barrier's shift follows that of the bands back to the nearer interface, and a positive one raises the electrode's effective work function. A peak is one in the density of Kohn–Sham states on the oxide's atoms near the defect, between −5 and +2.8 eV, and isn't a charge transition level. An orbital of both spins that lay wholly on those atoms would count as two states.", "the_site_in_the_clean_stack_in_r²SCAN": [{"atom": "Si259", "bonds_angstrom": ["O 1.61", "O 1.64", "O 1.68", "N 1.71"], "bader_charge": 3.28}], "electron_barrier_of_the_clean_interface_eV": {"HSE06": 2.65, "LAK": 2.2, "r²SCAN": 2.47, "PBEsol": 2.19}, "agreement_of_the_functionals": {"formation_energy": "the same sign in all, with a spread of 0.93 eV, or 46% of its mean size", "shift_of_the_barrier": "the same sign in all, with a spread of 0.05 eV, or 16% of its mean size"}, "relaxed_structure": {"r²SCAN": {"bonds_angstrom": {"La267": {"O142": 2.2, "O236": 2.27, "O207": 2.49, "N120": 2.86}}, "largest_move_of_a_host_atom_angstrom": {"within 5 Å": 0.51, "beyond": 0.19}, "near_atoms_angstrom": {"La267": [0.0, 0.0, 0.0], "O142": [1.14, 1.7, 0.79], "O236": [2.01, -0.71, -0.76], "O207": [-1.98, -1.23, -0.87], "N120": [-0.11, -0.69, -2.78], "O196": [0.26, -3.25, 0.41], "O149": [0.31, -1.89, 2.69], "Si164": [3.14, -1.26, 0.24], "Ti124": [-0.55, 1.41, -3.05], "Ti123": [1.95, -0.39, -2.88], "Si235": [-2.94, -2.02, 0.13], "O261": [2.5, -2.23, 1.36], "Si237": [1.14, -2.98, 1.76], "Si239": [1.49, 3.29, 0.75], "N112": [1.48, 1.78, -2.87], "O215": [-3.45, -0.85, 1.13], "Ti128": [-2.21, -1.09, -2.88]}}}, "other_minima_without_the_electronic_search": {"r²SCAN": [{"eV_higher": 0.06, "bonded_to": "four O and one N"}, {"eV_higher": 0.24, "bonded_to": "four O"}]}, "electrons": {"HSE06": {"oxide_edges_nearest_the_defect_in_the_clean_stack_eV": {"valence": -4.81, "conduction": 2.66}, "those_edges_as_the_layer_of_defects_shifts_them_eV": {"valence": -4.89, "conduction": 2.58}, "peaks_that_it_adds_in_that_gap": [{"eV": -4.52, "state": "filled", "states_on_the_near_atoms": 1.5, "mostly_on": ["O142", "O236"]}], "bader_electrons_gained_by_the_electrode": -0.71, "bader_charges": {"La267": 2.19, "O142": -1.51, "O236": -1.55, "O207": -1.57, "N120": -1.84}, "their_changes_from_the_clean_stack": {"O142": 0.15, "O236": 0.12, "O207": -0.07, "N120": -0.1}, "spin_on_the_near_atoms_muB": 0.0, "shift_of_the_oxide's_bands_eV_by_distance_from_that_interface": {"4 Å": -0.07, "9 Å": -0.18, "12 Å": -0.15, "14 Å": -0.11, "17 Å": -0.04}}, "LAK": {"oxide_edges_nearest_the_defect_in_the_clean_stack_eV": {"valence": -4.01, "conduction": 2.21}, "those_edges_as_the_layer_of_defects_shifts_them_eV": {"valence": -4.09, "conduction": 2.13}, "peaks_that_it_adds_in_that_gap": [{"eV": -3.78, "state": "filled", "states_on_the_near_atoms": 1.3, "mostly_on": ["O142", "O236"]}, {"eV": 1.73, "state": "empty", "states_on_the_near_atoms": 13.5, "mostly_on": ["La267"]}], "bader_electrons_gained_by_the_electrode": -0.74, "bader_charges": {"La267": 2.15, "O142": -1.52, "O236": -1.55, "O207": -1.58, "N120": -1.86}, "their_changes_from_the_clean_stack": {"O142": 0.17, "O236": 0.13, "O207": -0.07, "N120": -0.09}, "spin_on_the_near_atoms_muB": 0.0, "shift_of_the_oxide's_bands_eV_by_distance_from_that_interface": {"4 Å": -0.06, "9 Å": -0.17, "12 Å": -0.14, "14 Å": -0.1, "17 Å": -0.04}}, "r²SCAN": {"oxide_edges_nearest_the_defect_in_the_clean_stack_eV": {"valence": -3.88, "conduction": 2.48}, "those_edges_as_the_layer_of_defects_shifts_them_eV": {"valence": -3.96, "conduction": 2.4}, "peaks_that_it_adds_in_that_gap": [{"eV": -3.68, "state": "filled", "states_on_the_near_atoms": 1.2, "mostly_on": ["O142", "O236"]}, {"eV": 1.53, "state": "empty", "states_on_the_near_atoms": 13.5, "mostly_on": ["La267"]}], "bader_electrons_gained_by_the_electrode": -0.72, "bader_charges": {"La267": 2.14, "O142": -1.5, "O236": -1.54, "O207": -1.57, "N120": -1.8}, "their_changes_from_the_clean_stack": {"O142": 0.17, "O236": 0.14, "O207": -0.07, "N120": -0.1}, "spin_on_the_near_atoms_muB": 0.0, "shift_of_the_oxide's_bands_eV_by_distance_from_that_interface": {"4 Å": -0.07, "9 Å": -0.18, "12 Å": -0.15, "14 Å": -0.1, "17 Å": -0.04}}, "PBEsol": {"oxide_edges_nearest_the_defect_in_the_clean_stack_eV": {"valence": -3.44, "conduction": 2.19}, "those_edges_as_the_layer_of_defects_shifts_them_eV": {"valence": -3.5, "conduction": 2.13}, "peaks_that_it_adds_in_that_gap": [{"eV": -3.25, "state": "filled", "states_on_the_near_atoms": 1.1, "mostly_on": ["O142", "O236", "La267"]}, {"eV": 1.33, "state": "empty", "states_on_the_near_atoms": 13.6, "mostly_on": ["La267"]}], "bader_electrons_gained_by_the_electrode": -0.68, "bader_charges": {"La267": 2.06, "O142": -1.45, "O236": -1.49, "O207": -1.51, "N120": -1.7}, "their_changes_from_the_clean_stack": {"O142": 0.17, "O236": 0.14, "O207": -0.08, "N120": -0.09}, "spin_on_the_near_atoms_muB": 0.0, "shift_of_the_oxide's_bands_eV_by_distance_from_that_interface": {"4 Å": -0.05, "9 Å": -0.15, "12 Å": -0.13, "14 Å": -0.09, "17 Å": -0.03}}}, "run_times": ["search of the defect's forms with the learned potential PET-MAD (266 atoms): 246 s on 16 vCPUs (AMD EPYC).", "relaxation with r²SCAN, 5 runs (266 atoms): 79 to 637 s each on 16 vCPUs (AMD EPYC, AMD EPYC 9755, Intel Xeon 6975P-C, Intel Xeon Platinum 8488C).", "single point with r²SCAN, 4 runs (266 atoms): 369 to 1,087 s each on 16 vCPUs (AMD EPYC, AMD EPYC 9755).", "relaxations with a learned potential, and not DFT (266 atoms): 9 s on one shared H100.", "relaxation with r²SCAN (266 atoms): 20 s on one H100.", "single point with HSE06 (266 atoms): 231 s on one H200.", "single point with HSE06 (266 atoms): 254 s on one H100.", "single point with LAK, 2 runs (266 atoms): 733 to 3,326 s each on 16 vCPUs (AMD EPYC, AMD EPYC 9755).", "single point with PBEsol, 2 runs (266 atoms): 420 to 1,117 s each on 16 vCPUs (AMD EPYC, Intel Xeon 6975P-C)."]}